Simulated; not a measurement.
{"formula": "Ca2YZn4Si4", "space_group": "Immm", "property": "optical response and colour of a metal", "method": {"name": "r²SCAN", "program": "dft", "known_error": "In our tests on 21 metals, its reflectance near 633 nm missed the measured one by 4 percentage points in the median, but by 19 to 28 in copper, TiN and AuAl₂, and in an earlier test by 38 in VN."}, "notes": ["The spectrum is that of independent particles, without local fields or spin–orbit coupling. The free electrons' damping isn't calculated, but taken as 0.1 eV. The transitions between bands are smeared by 0.1 eV, and their lifetimes, which would smooth peaks and dips, are left out.", "A reflectance is a flat surface's at normal incidence, and the colour is that of its mirror reflection in daylight. They and ε are means over polarisations. The film is free-standing and has that mean ε, and the sunlight is AM1.5G. The sphere is far smaller than the wavelength, and a value for a range is a mean over photon energy.", "The lowest plasmon is taken as the first energy at which ε₁ rises through zero with an ε₂ under 2, or under 5 if that zero is sharp. The strongest peak of energy loss can lie far higher. Over 8 eV ε₁ often grazes zero, so the plasmon can be many eV wide, and another zero could have counted. Its energy hasn't been tested against measurement."], "values": {"unscreened_plasma_energy_of_free_electrons_eV": 3.68, "least_unscreened_plasma_energy_over_polarisations_eV": 2.26, "polarisation_of_plasmon_and_onset": "along b", "lowest_plasmon_eV": 14.38, "interband_onset_eV": null, "reflectance_percent": {"450 nm": 47, "550 nm": 43, "633 nm": 43, "650 nm": 43}, "permittivity_at_633_nm": {"ε1": 8.9, "ε2": 15}, "interband_ε2": {"0.5 eV": 22, "0.75 eV": 14, "1 eV": 13, "1.25 eV": 13, "1.5 eV": 15, "2 eV": 15, "3 eV": 18, "5 eV": 8.7}, "colour_CIELAB": {"L*": 72, "a*": 1, "b*": -4, "C*": 4}, "sunlight_absorbed_by_an_opaque_piece_percent": 52, "daylight_through_a_10_nm_film_percent": 29, "width_of_hyperbolic_range_eV": 0.0, "absorption_of_a_small_sphere_in_water_um2_per_um3": {"400 to 700 nm": 11, "700 to 1350 nm": 7.6}, "mean_interband_ε2_from_800_to_2500_nm": 14}, "structure": {"cell": {"a": 4.117, "b": 4.11, "c": 24.719}, "sites": [["Ca", "4i", 0, 0, 0.3545], ["Y", "2b", 0, 0.5, 0.5], ["Zn", "4i", 0, 0, 0.0946], ["Zn", "4j", 0.5, 0, 0.2503], ["Si", "4i", 0, 0, 0.1911], ["Si", "4j", 0.5, 0, 0.4531]], "relaxed_in": "r²SCAN", "starting_structure": "a calculated one from the Open Quantum Materials Database"}, "ground_state": {"method": "r²SCAN", "program": "dft", "energy_above_hull_meV_per_atom": 5, "magnetic_order": "none"}, "notes_on_the_results": {"notes": ["The free electrons' plasma energy is 3.68 eV (4.2 along a, 4.2 along b and 2.3 along c). The plasmon is given for light polarised along b, where the crystal conducts best. That polarisation's ε₁ first rises through zero at 1.21 eV, but with an ε₂ of 7.3 that is too damped to count as a plasmon. The lowest zero that is sharp, or has little loss, is the plasmon at 14.38 eV.", "Up to 8 eV, the mean ε₂ of the transitions between bands has a local peak of 18 at 2.6 eV. For light polarised along b, the ε₂ of the transitions between bands is already over 1 at 0.3 eV, the lowest energy that is looked at, so no onset is given. A clear window, in which it stays under 1 just above the plasmon, is looked for only where the plasmon lies under 5 eV.", "At 633 nm, by axis, ε is 7.0 + 13i along a, 11 + 11i along b and 8.6 + 22i along c. Depending on the polarisation, it reflects 41% along a, 38% along b and 51% along c, a contrast of 12 points by the unrounded values.", "Between 0.5 and 5 eV, a small sphere of it in water absorbs with its most prominent peak at 1.12 eV, where its cross-section for each volume is 9.8 μm² per μm³ and ε is −3.7 + 7.3i for the polarisation that absorbs most. By 5 eV that cross-section has risen further, to 60. The sphere's plasmon needs ε₁ near −3.5 and a small ε₂.", "From 0.32 eV to 1.21 eV, ε₁ is negative for one polarisation and positive for another, and that is the widest of several such stretches. But to count as hyperbolic it has to be larger in size than ε₂ in both, and no such range is 0.05 eV wide. Within that stretch it comes nearest at 0.76 eV, where ε is −18 + 8.6i along a, −25 + 18i along b and 21 + 24i along c."]}, "run_times": {"this_property": ["r²SCAN single point with independent-particle optics (11 atoms, 288 k-points, 76 empty bands, k·p interpolation between the k-points): 29 min on 4 vCPUs (AMD EPYC)."]}}